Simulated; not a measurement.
{"formula": "BaSn2S3", "space_group": "P2_1/m", "property": "dielectric response", "method": {"name": "r²SCAN perturbation theory for the field, and r²SCAN+rVV10 finite displacements for the vibrations, at 0 K", "program": "dft", "known_error": "In our tests against measurements, in r²SCAN, electronic permittivities of main-group and closed-shell compounds were typically 4% too high (65 crystals), and static ones from 20 to 40 were 16% off (20, mostly measured at room temperature)."}, "notes": ["The indices and the reflectance, at normal incidence, hold well below the gap and above the vibrations, and the polarisability is by Clausius and Mossotti's relation. A single permittivity is a mean over directions, and the single index and the reflectance follow from the mean electronic permittivity. The principal indices are listed lowest first, and the birefringence is their spread.", "Tensors have x along a and y in the plane of a and b, and a Born tensor is that of the atom at its site's listed position, with a row for each direction of the field. An element's sites are numbered in the structure's order.", "The listed frequencies are harmonic, at Γ and transverse, with each degenerate set given once. Stability away from Γ wasn't calculated.", "The values leave out spin–orbit coupling.", "The remaining notes are on the crystal's structure and ground state.", "The gap in r²SCAN+rVV10 is typically 20 to 30% too narrow, by our tests."], "caution": "The crystal's structure or ground state is in some doubt; see the notes after the results.", "values": {"static_permittivity": 20.7, "electronic_permittivity": 7.96, "ionic_permittivity": 12.7, "refractive_index": 2.82, "principal_refractive_indices": [2.779, 2.832, 2.855], "birefringence": 0.076, "reflectance_below_the_gap": 0.227, "electronic_polarisability_Å3_per_formula_unit": 26.9, "static_permittivity_tensor": [[15.3, 0, 2.1], [0, 25.2, 0], [2.1, 0, 21.4]], "electronic_permittivity_tensor": [[7.85, 0, 0.15], [0, 8.15, 0], [0.15, 0, 7.89]], "born_charges_e": [{"site": "Ba1", "mean": 2.78, "tensor": [[2.85, 0, -0.36], [0, 3.05, 0], [-0.22, 0, 2.45]]}, {"site": "Ba2", "mean": 3.03, "tensor": [[3.07, -0.1, -0.02], [-0.27, 3.11, 0.23], [-0.07, 0.24, 2.92]]}, {"site": "Sn1", "mean": 2.74, "tensor": [[1.7, 0, 0.06], [0, 2.71, 0], [0.03, 0, 3.81]]}, {"site": "Sn2", "mean": 3.02, "tensor": [[3.13, 0, 0.18], [0, 2.48, 0], [0.87, 0, 3.45]]}, {"site": "Sn3", "mean": 2.82, "tensor": [[2.69, -0.15, 0.28], [0.17, 2.52, 0.2], [0.27, -0.05, 3.25]]}, {"site": "Sn4", "mean": 2.77, "tensor": [[2.61, 0.33, 0.2], [0.72, 3.31, -0.64], [-0.24, -0.76, 2.39]]}, {"site": "S1", "mean": -2.99, "tensor": [[-3.63, 0, -0.23], [0, -2.6, 0], [-0.73, 0, -2.75]]}, {"site": "S2", "mean": -2.61, "tensor": [[-1.8, 0, -0.41], [0, -3.47, 0], [0, 0, -2.56]]}, {"site": "S3", "mean": -2.81, "tensor": [[-3.02, 0, 0.36], [0, -2.73, 0], [0.8, 0, -2.69]]}, {"site": "S4", "mean": -2.7, "tensor": [[-2.81, -0.05, 0.07], [-0.62, -2.53, 1.03], [0.34, 0.97, -2.75]]}, {"site": "S5", "mean": -3.0, "tensor": [[-1.96, 0.13, -0.21], [-0.12, -3.43, -0.15], [-0.46, -0.04, -3.6]]}, {"site": "S6", "mean": -2.99, "tensor": [[-3.22, -0.24, -0.11], [0.14, -2.68, -0.32], [-0.21, -0.55, -3.06]]}], "infrared_active_frequencies_cm-1": [32, 38, 46, 51, 55, 56, 58, 63, 65, 67, 69, 73, 75, 82, 84, 85, 90, 93, 97, 98, 106, 113, 116, 120, 140, 153, 156, 165, 174, 177, 178, 187, 194, 199, 202, 207, 209, 214, 215, 222, 232, 235, 238, 249, 253, 265, 265, 272, 273, 281, 319], "permittivity_that_each_adds": [1.52, 0.3, 0.24, 0.01, 0.0, 0.34, 0.05, 0.01, 0.03, 0.08, 0.01, 0.2, 0.23, 0.04, 0.0, 0.01, 0.0, 0.42, 0.24, 0.09, 0.32, 0.37, 0.19, 0.13, 0.9, 0.23, 0.22, 1.79, 0.04, 0.04, 1.01, 0.26, 0.48, 0.72, 0.24, 0.37, 0.16, 0.06, 0.0, 0.37, 0.08, 0.0, 0.11, 0.08, 0.46, 0.0, 0.03, 0.02, 0.0, 0.06, 0.1], "other_optical_frequencies_cm-1": [37, 45, 50, 51, 53, 55, 57, 60, 61, 62, 64, 67, 71, 75, 79, 82, 82, 84, 85, 93, 101, 104, 106, 110, 120, 127, 133, 138, 152, 155, 164, 174, 179, 185, 188, 197, 197, 208, 213, 213, 219, 222, 223, 231, 238, 239, 250, 258, 259, 273, 275, 279, 289, 319], "highest_polar_longitudinal_frequency_cm-1": 333}, "structure": {"cell": {"a": 6.162, "b": 13.522, "c": 11.844, "beta": 100.9}, "sites": [["Ba", "2e", 0.1207, 0.25, 0.476], ["Ba", "4f", 0.2067, 0.0782, 0.871], ["Sn", "2e", 0.6169, 0.25, 0.7933], ["Sn", "2e", 0.8427, 0.25, 0.1009], ["Sn", "4f", 0.2212, 0.5511, 0.4488], ["Sn", "4f", 0.4547, 0.1142, 0.2266], ["S", "2e", 0.2484, 0.25, 0.0701], ["S", "2e", 0.5725, 0.25, 0.3785], ["S", "2e", 0.9597, 0.25, 0.7174], ["S", "4f", 0.0876, 0.0792, 0.2897], ["S", "4f", 0.2576, 0.6069, 0.0505], ["S", "4f", 0.408, 0.0714, 0.6138]], "relaxed_in": "r²SCAN+rVV10", "starting_structure": "a measured one from the Crystallography Open Database"}, "ground_state": {"method": "r²SCAN+rVV10", "program": "dft", "energy_above_hull_meV_per_atom": 0, "magnetic_order": "none"}, "notes_on_the_results": {"notes": ["Of the 12.7 that the ions add to the mean permittivity, 1.79 comes from the vibration at 165 cm⁻¹ (kinetic energy 78% S and 14% Sn) and 1.52 from that at 32 cm⁻¹ (54% Sn, 31% Ba and 15% S). The polar vibrations' mean frequency, weighted by what each adds and taken over inverse squares, is 72 cm⁻¹.", "The lowest optical vibration's kinetic energy is 54% Sn, 31% Ba and 15% S, and the highest one's 82% S and 18% Sn.", "The structure's symmetry forbids piezoelectricity.", "The remaining notes are on the crystal's structure and ground state.", "Learned potentials relaxed some other structures of this formula and put them higher, and DFT didn't calculate them, so one may still be lower."]}, "run_times": {"this_property": ["r²SCAN+rVV10 finite-difference Γ-point phonons with their ground state (36 atoms, 20 k-points): 11 min on 16 vCPUs (AMD EPYC).", "r²SCAN DFPT permittivity and Born charges with their ground state (36 atoms, 20 k-points, further k-points of its own for the field's response): 2.1 min on 16 vCPUs (AMD EPYC).", "Together these used 3.4 vCPU-hours."]}}